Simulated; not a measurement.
{"series": "RhCl(PF3)2*, on the clean faces of conductors", "what_changes": "the face", "about": "These values are gathered from the members' own records, and the series may have further members that aren't given here. A pair of members is compared in the methods that have both. The methods disagree on it if two put it in opposite orders, each by more than any stated margin, and it's otherwise too close to tell if one is within that margin. Signs are counted likewise. A percentage is null where the mean size is within the margin. Agreement between methods doesn't show that they're right.", "quantities": [{"quantity": "the energy of RhCl(PF3)2(g) → RhCl(PF3)2*, in eV", "methods_and_checks": ["Plane-wave PAW DFT. rev-vdW-DF2 made the structures and vibrations, from starts that learned potentials proposed, and r²SCAN+rVV10, optB88-vdW and RPBE are single points on those structures. optB88-vdW is close kin to rev-vdW-DF2, so their agreement shows little, and RPBE has no dispersion, so it binds large fragments too weakly. A star marks what is adsorbed. Each fragment is alone in its cell on a clean face, where a film that grows is crowded and rough. Energies are electronic, with no zero-point energy unless they say so. Against 9 binding energies of H, O and small molecules on Ru, Rh and Ir, derived from measurements, the mean absolute error was 0.33 eV (29% of the mean size) in rev-vdW-DF2, 0.49 (43%) in r²SCAN+rVV10, 0.33 (29%) in optB88-vdW and 0.29 (25%) in RPBE. In rev-vdW-DF2, all of them were too strong. RPBE's error is mostly that of NH₃ and two alkanes, which it binds too weakly or not at all. In rev-vdW-DF2, 7 differences between them of over 0.2 eV (0.61 on average) were 25% off, and 100% had the right sign. So rev-vdW-DF2 missed our pass mark (0.2 eV and 25%, with differences under 50% off and 85% right in sign). Trends between faces are barely tested. No measured case had a halogen, a precursor or a large ligand, or was on Mo or a compound. In all 26 whole reactions that were checked against tabulated enthalpies (of metal halides, carbonyls and RuO₄), all four methods put the way from the gaseous precursor to the film too far uphill, by a mean 1.6 to 1.9 eV a molecule (47% to 57% of the mean size). Their spread doesn't show this error, and how it's shared among the steps is unknown."], "members": [{"member": "MnP-type RhSi(011)", "rev-vdW-DF2": -3.82, "r²SCAN+rVV10": -4.12, "optB88-vdW": -3.88, "RPBE": -2.48}, {"member": "Rh(100)", "note": "It is 0.17 eV higher in rev-vdW-DF2 in the lowest pose found with no bond past the usual limit. In DFT 1 of its 5 starts didn't stay whole, and the lowest of those became Rh(PF3)2* + Cl*, so this minimum may be a high and short-lived one, whose energy is no guide to how strongly the face binds it.", "rev-vdW-DF2": -3.95, "r²SCAN+rVV10": -4.56, "optB88-vdW": -4.0, "RPBE": -2.1}, {"member": "Rh(111)", "rev-vdW-DF2": -3.33, "r²SCAN+rVV10": -3.86, "optB88-vdW": -3.39, "RPBE": -1.48}, {"member": "Rh(211)", "note": "It is 0.16 eV higher in rev-vdW-DF2 in the lowest pose found with no bond past the usual limit. In DFT 3 of its 5 starts didn't stay whole, and the lowest of those became Rh(PF3)* + PF3* + Cl*, so this minimum may be a high and short-lived one, whose energy is no guide to how strongly the face binds it.", "rev-vdW-DF2": -4.24, "r²SCAN+rVV10": -4.8, "optB88-vdW": -4.23, "RPBE": -2.22}, {"member": "RhAl(110)", "note": "In DFT 3 of its 4 starts didn't stay whole, and the lowest of those became Rh(PF3)2* + Cl*, so this minimum may be a high and short-lived one, whose energy is no guide to how strongly the face binds it.", "rev-vdW-DF2": -3.07, "r²SCAN+rVV10": -3.34, "optB88-vdW": -3.14, "RPBE": -1.56}], "agreement": {"margin": 0.05, "all methods but RPBE": {"on_each_member's_sign": {"agree": 5, "disagree": 0}, "on_each_pair's_order": {"agree": 10, "disagree": 0}}, "all methods": {"on_each_member's_sign": {"agree": 5, "disagree": 0}, "on_each_pair's_order": {"agree": 7, "disagree": 3}}, "r²SCAN+rVV10 against rev-vdW-DF2": {"on_each_member's_sign": {"agree": 5, "disagree": 0}, "on_each_pair's_order": {"agree": 10, "disagree": 0}, "mean_difference": -0.454, "mean_absolute_difference_as_percent_of_the_mean_size": 12.3, "mean_absolute_difference_in_changes_between_members_as_percent_of_their_mean_size": 31.8}, "optB88-vdW against rev-vdW-DF2": {"on_each_member's_sign": {"agree": 5, "disagree": 0}, "on_each_pair's_order": {"agree": 10, "disagree": 0}, "mean_difference": -0.046, "mean_absolute_difference_as_percent_of_the_mean_size": 1.4, "mean_absolute_difference_in_changes_between_members_as_percent_of_their_mean_size": 5.7}, "RPBE against rev-vdW-DF2": {"on_each_member's_sign": {"agree": 5, "disagree": 0}, "on_each_pair's_order": {"agree": 7, "disagree": 3}, "mean_difference": 1.71, "mean_absolute_difference_as_percent_of_the_mean_size": 46.6, "mean_absolute_difference_in_changes_between_members_as_percent_of_their_mean_size": 57.4}}}]}